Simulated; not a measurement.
{"formula": "Ca2Ti6O11N2", "space_group": "Cm", "property": "Bader charges", "method": {"name": "r²SCAN, with Bader's analysis of the density", "program": "our DFT code", "known_error": "In our tests on over 100 crystals, our DFT code's and VASP's mean charges of an element differed by 0.01 e in the median, and by about 0.3 e at most, in perchlorates, where our DFT code's match a calculation with all the electrons."}, "notes": ["Sites are numbered by element in the order of the structure's list, and are given only where an element's atoms differ by 0.05 e or more.", "A Bader charge is not an oxidation state: in a salt it's usually smaller, and in an alloy it also counts how the atoms share the space.", "Our own script averages the atoms' charges, and gives any maximum of the density on a bond between two like atoms of a non-metal or metalloid to those atoms.", "The remaining notes are on the crystal's structure and ground state.", "The gap in r²SCAN is typically 20 to 30% too narrow, by our tests."], "caution": "The crystal's structure or ground state is in some doubt; see the notes after the results.", "values": {"mean_charges_e": {"Ca": 1.65, "Ti": 2.25, "O": -1.25, "N": -1.53}, "charges_of_unlike_sites_e": {"Ti1": 2.28, "Ti2": 2.15, "Ti3": 2.23, "Ti4": 2.3, "Ti5": 2.29, "Ti6": 2.26, "O1": -1.27, "O2": -1.3, "O3": -1.28, "O4": -1.2, "O5": -1.18, "O6": -1.24, "O7": -1.24, "O8": -1.27, "O9": -1.23, "O10": -1.29, "O11": -1.26}, "mean_basin_volumes_Å3": {"Ca": 13.4, "Ti": 7.2, "O": 14.3, "N": 15.0}}, "structure": {"cell": {"a": 14.825, "b": 3.735, "c": 9.498, "beta": 101.16}, "sites": [["Ca", "2a", 0, 0, 0], ["Ca", "2a", 0.0825, 0, 0.5376], ["Ti", "2a", 0.3088, 0, 0.0493], ["Ti", "2a", 0.3665, 0, 0.3762], ["Ti", "2a", 0.4213, 0, 0.6986], ["Ti", "2a", 0.6588, 0, 0.8742], ["Ti", "2a", 0.6915, 0, 0.2405], ["Ti", "2a", 0.7686, 0, 0.555], ["O", "2a", 0.1735, 0, 0.9176], ["O", "2a", 0.2285, 0, 0.2306], ["O", "2a", 0.2845, 0, 0.5771], ["O", "2a", 0.3793, 0, 0.9221], ["O", "2a", 0.4074, 0, 0.2063], ["O", "2a", 0.5326, 0, 0.8315], ["O", "2a", 0.5893, 0, 0.1073], ["O", "2a", 0.6499, 0, 0.4153], ["O", "2a", 0.6758, 0, 0.6935], ["O", "2a", 0.7703, 0, 0.0481], ["O", "2a", 0.8881, 0, 0.706], ["N", "2a", 0.4688, 0, 0.5328], ["N", "2a", 0.8249, 0, 0.3929]], "relaxed_in": "r²SCAN", "starting_structure": "a calculated one from the Materials Project"}, "ground_state": {"method": "r²SCAN", "program": "our DFT code", "energy_above_hull_meV_per_atom": 88, "magnetic_order": "none"}, "notes_on_the_results": {"notes": ["The remaining notes are on the crystal's structure and ground state.", "The crystal's relaxation moved far from the starting structure.", "Another structure of this formula, one from the Materials Project in space group Cm too but with its atoms arranged differently, lies 19 meV per atom below the crystal."]}, "run_times": {"this_property": ["Our DFT code, r²SCAN single point with Bader charges (21 atoms, 144 k-points): 28 s on 16 vCPUs (Intel Xeon)."]}}